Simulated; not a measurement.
{"formula": "Pd5Pt4Au", "space_group": "P4/mmm", "property": "Bader charges", "method": {"name": "r²SCAN, with Bader's analysis of the density", "program": "our DFT code", "known_error": "In our tests on over 100 crystals, our DFT code's and VASP's mean charges of an element differed by 0.01 e in the median, and by about 0.3 e at most, in perchlorates, where our DFT code's match a calculation with all the electrons."}, "notes": ["A Bader charge is not an oxidation state: in a salt it's usually smaller, and in an alloy it also counts how the atoms share the space.", "Our own script averages the atoms' charges, and gives any maximum of the density on a bond between two like atoms of a non-metal or metalloid to those atoms.", "Electrons between the atoms, as in an electride, count as an atom's unless the density has a maximum there.", "The values leave out spin–orbit coupling."], "caution": "The crystal's structure or ground state is in some doubt; see the notes after the results.", "values": {"mean_charges_e": {"Pd": 0.13, "Pt": -0.13, "Au": -0.09}, "mean_basin_volumes_Å3": {"Pd": 14.1, "Pt": 16.3, "Au": 17.0}}, "structure": {"cell": {"a": 2.782, "c": 19.759}, "sites": [["Pd", "1a", 0, 0, 0], ["Pd", "2g", 0, 0, 0.1977], ["Pd", "2g", 0, 0, 0.3953], ["Pt", "2h", 0.5, 0.5, 0.0991], ["Pt", "2h", 0.5, 0.5, 0.2962], ["Au", "1d", 0.5, 0.5, 0.5]], "relaxed_in": "r²SCAN", "starting_structure": "a calculated one from the Alexandria database"}, "ground_state": {"method": "r²SCAN", "program": "our DFT code", "energy_above_hull_meV_per_atom": 15, "magnetic_order": "ferromagnetic", "kind_of_order_is_decided_in_this_method": false}, "notes_on_the_results": {"notes": ["The remaining notes are on the crystal's structure and ground state.", "The magnetic order is undecided, since the lowest states are too close to rank with confidence. DFT often gives a metal weak moments that the real one lacks, so this one's may not be real.", "The moments vanish in a run with spin–orbit coupling, so the magnetic order that is given may exist only without it."]}, "run_times": {"this_property": ["Our DFT code, r²SCAN single point with Bader charges (10 atoms, 676 k-points, spin-polarised): 34 s on 16 vCPUs (AMD EPYC)."]}}